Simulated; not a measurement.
{"material": "amorphous SiO₂/largely crystalline HfO₂ with an oxide layer of 75% Ac and 25% Y", "family": "dipole layers between amorphous silica and largely crystalline hafnia", "design": {"dopant": "Y", "codopant": "Ac", "share": 75}, "added_cations_1e14_per_cm2": {"Ac": 5.44, "Y": 1.81}, "method": "Learned potentials made this structure. NEP89 quenched the two films, and PET-MAD relaxed them, and then, with every mass set to 25 u, melted the middle of the stack at 5000 K, held it at 3200 K for 4.5 ps, cooled it to 1400 K in 9 ps and then to 100 K, and relaxed it. r²SCAN at 500 eV (PAW, Γ point, dipole correction) then relaxed it for up to 12 steps, towards 0.12 eV/Å. Atoms tagged 0 stayed where the potentials put them, and those tagged 2 moved as one body. The undoped stacks' and crystalline oxides' values were calculated beforehand in the DFT code, with the same PAW files. A threshold shift is the vacuum step of a blank, which is the same stack with a layer of HfO₂, less this stack's.", "check_against_measurements": "This method missed its check: for six elements, differences between mean shifts were 0.32 V off, where 0.25 was allowed and predicting no change gives 0.44. That supports a large change's direction, and not its size. The other quantities are unchecked. No measured shift was compared for Ac. Measured with Y alone, in other stacks: −0.14 V for 0.1 nm of its oxide, and −0.22 V for 0.7 nm (Zheng et al., IEEE Transactions on Electron Devices, 2022).", "limits": "There is no silicon channel, gate metal or fixed charge, and the layer was put at the interface by hand. The potentials have no explicit long-range electrostatics. PET-MAD's energies favour large dipoles more than r²SCAN's do, so it probably exaggerates differences between layers. The slab's free faces can set its gap. The melt's height is fixed by an assumed volume for each oxide, which the added thickness mostly repeats.", "note": "This is one small glass. Its step scatters from glass to glass by 0.6 to 1.2 V, depending on the layer, so only the mean of many is a prediction. A state's shares are as the DFT code divides it among the atoms, and another division would give other shares.", "zero_of_the_shifts": "The blank only adds HfO₂ to HfO₂, which should shift nothing, yet its vacuum step lies 0.26 ± 0.05 V from that of the stack with no layer, for an unknown cause. So the zero of these shifts is unsure by about that much, and those from the blank were mostly more negative than the measured ones.", "threshold_shift_of_all_cells_V": {"mean": -0.555, "standard_error": 0.07, "cells": 128, "mean_from_the_stack_with_no_layer": -0.291}, "r2SCAN": {"vacuum_step_hafnia_less_silica_eV": -1.547, "slab_gap_eV": 4.084, "highest_filled_state_shares": {"O": 0.95, "Si": 0.0, "Hf": 0.02, "Ac": 0.02, "Y": 0.01}, "lowest_empty_state_shares": {"O": 0.4, "Si": 0.0, "Hf": 0.6, "Ac": 0.0, "Y": 0.0}, "threshold_shift_V": 0.631, "largest_force_left_eV_per_angstrom": 0.053, "dopants": {"Ac": {"effective_coordination_number": 5.03, "oxygen_bond_angstrom": 2.492, "share_of_its_oxygens_on_Si": 0.36, "share_of_its_oxygens_on_Hf": 0.64}, "Y": {"effective_coordination_number": 5.63, "oxygen_bond_angstrom": 2.246, "share_of_its_oxygens_on_Si": 0.0, "share_of_its_oxygens_on_Hf": 1.0}}, "Si_O_Si_bridges": 44, "oxygens_on_one_Si": 8, "O_O_bonds": 0}, "structure_from_the_learned_potentials": {"cell_angstrom": [10.5, 10.5, 30.0], "elements": "O O O O O O O O O O Si O O Si O Si O Si Si Si O O Si O Si Si O O O O O O O O O Si Si Si Si O O O O Si Si Si Si O O O O O O Si O Si Si Si O Si Si O O O Si O O O O O O O O O Hf O O Hf O O O O Hf Hf O Hf Hf O O O O O O O Hf Hf Hf O O O Hf O O O O Hf O O O O O Hf Hf O O O O Hf O O O Hf Hf O O Hf Hf O O O Hf O Hf O O Hf Hf O Hf O Hf O O O Ac O O O Y O O Y Ac O Ac O Ac O O Ac Ac O O O", "tags": "11111101011001100110110011000111111010000000110010101101010001010100000021221212222211112112111112211221111222121222221121212211222221111121221111111111111111111111", "positions_angstrom": [[3.516, 6.766, 13.146], [5.838, 5.447, 13.211], [9.336, 9.821, 10.781], [1.221, 0.449, 10.121], [9.858, 4.87, 11.11], [10.494, 3.795, 13.553], [4.453, 9.65, 6.821], [6.427, 5.328, 21.257], [8.537, 1.467, 6.373], [8.764, 7.169, 10.758], [4.436, 5.697, 12.353], [7.376, 3.233, 5.06], [0.946, 4.693, 7.062], [3.902, 2.664, 12.252], [5.89, 0.18, 10.674], [6.876, 3.673, 8.983], [5.668, 2.308, 6.585], [5.205, 9.39, 11.342], [1.509, 2.048, 10.333], [7.638, 4.477, 6.101], [7.508, 4.791, 9.997], [6.988, 2.123, 9.458], [7.037, 1.801, 5.845], [3.736, 7.984, 8.88], [6.945, 2.338, 12.792], [10.334, 10.257, 9.586], [4.227, 7.091, 6.474], [0.634, 2.072, 6.653], [2.06, 8.692, 6.955], [5.67, 9.355, 12.918], [3.602, 4.277, 12.493], [4.504, 6.018, 10.764], [7.4, 0.82, 13.139], [0.308, 2.46, 11.369], [0.243, 8.227, 12.358], [10.15, 5.696, 7.085], [9.313, 8.432, 11.663], [1.544, 3.213, 7.391], [5.978, 0.838, 9.232], [6.539, 0.26, 5.468], [0.088, 8.867, 8.787], [5.784, 6.479, 8.45], [7.687, 3.846, 7.599], [4.573, 2.698, 7.71], [6.044, 4.558, 14.599], [4.925, 7.136, 9.647], [0.469, 8.68, 7.205], [9.09, 5.178, 5.96], [5.84, 8.146, 10.517], [5.279, 3.87, 8.625], [3.633, 9.397, 11.332], [10.352, 9.984, 6.429], [2.973, 2.215, 11.008], [7.11, 9.767, 13.558], [9.738, 0.863, 8.56], [9.85, 3.587, 12.093], [5.798, 6.813, 6.843], [8.896, 5.684, 10.081], [4.536, 1.378, 8.666], [9.944, 0.983, 6.959], [3.575, 8.362, 7.291], [1.448, 7.717, 15.099], [6.461, 5.6, 6.014], [6.541, 3.009, 14.231], [6.073, 9.755, 6.684], [5.532, 2.52, 11.967], [9.519, 5.755, 8.578], [6.605, 8.215, 6.532], [3.15, 3.108, 7.05], [6.627, 10.364, 8.1], [1.504, 2.949, 8.978], [10.481, 7.232, 6.688], [4.627, 1.349, 23.123], [2.401, 10.46, 15.439], [1.125, 8.07, 24.513], [1.122, 9.324, 22.93], [7.183, 9.56, 15.134], [6.374, 5.485, 23.412], [9.918, 9.997, 21.039], [1.127, 6.598, 23.125], [6.373, 4.11, 24.883], [8.121, 9.326, 22.93], [9.874, 5.487, 23.412], [4.626, 2.818, 24.514], [4.523, 0.305, 19.255], [2.697, 6.587, 19.008], [1.235, 4.004, 20.848], [0.031, 7.893, 17.499], [8.124, 6.601, 23.122], [1.101, 5.137, 19.206], [2.818, 0.068, 21.301], [1.128, 4.072, 22.933], [6.421, 0.047, 21.304], [8.043, 4.73, 18.943], [1.608, 8.962, 16.622], [1.306, 9.124, 20.766], [2.772, 1.338, 19.485], [2.876, 1.67, 24.94], [2.874, 4.111, 24.891], [4.591, 4.348, 15.279], [8.216, 3.927, 17.048], [9.87, 1.672, 24.94], [2.876, 6.922, 24.94], [9.846, 4.742, 21.218], [3.084, 2.867, 20.754], [1.202, 3.769, 17.561], [10.043, 5.032, 17.162], [6.374, 9.362, 24.888], [8.125, 1.354, 23.114], [4.625, 6.6, 23.121], [8.58, 7.305, 20.164], [9.872, 0.236, 23.413], [4.604, 4.31, 20.825], [6.373, 6.919, 24.939], [9.874, 6.922, 24.938], [4.631, 9.325, 22.928], [4.622, 4.073, 22.932], [2.874, 0.236, 23.412], [8.039, 6.982, 17.584], [3.037, 2.389, 17.838], [1.124, 1.348, 23.13], [4.636, 9.443, 20.81], [4.626, 8.07, 24.512], [7.862, 10.003, 19.0], [2.875, 9.363, 24.881], [8.124, 2.82, 24.509], [7.994, 3.838, 20.801], [6.021, 2.974, 20.44], [8.125, 4.078, 22.927], [6.379, 1.669, 24.937], [8.124, 8.07, 24.514], [9.873, 4.113, 24.884], [6.377, 0.233, 23.412], [2.764, 5.341, 21.276], [3.196, 8.092, 20.457], [9.82, 6.51, 18.731], [7.982, 9.113, 20.77], [2.392, 5.339, 17.148], [1.124, 2.821, 24.517], [10.279, 10.125, 16.159], [2.875, 5.483, 23.417], [9.87, 9.363, 24.885], [8.515, 2.15, 19.988], [6.096, 8.185, 20.384], [0.335, 1.576, 14.767], [6.874, 2.48, 17.342], [7.252, 5.026, 15.593], [8.295, 3.03, 12.216], [6.61, 6.513, 19.189], [3.435, 1.859, 13.557], [9.805, 2.55, 16.771], [6.543, 1.301, 19.216], [2.353, 8.948, 13.133], [8.264, 8.761, 12.916], [2.19, 5.34, 14.76], [0.832, 7.451, 19.879], [4.218, 1.945, 15.812], [1.507, 10.248, 19.01], [0.897, 2.553, 19.361], [8.894, 7.997, 15.696], [9.815, 0.692, 18.48], [1.795, 3.097, 15.682], [4.51, 5.601, 19.238], [2.98, 8.008, 17.683]]}, "structure_after_r2SCAN": {"cell_angstrom": [10.5, 10.5, 30.0], "elements": "O O O O O O O O O O Si O O Si O Si O Si Si Si O O Si O Si Si O O O O O O O O O Si Si Si Si O O O O Si Si Si Si O O O O O O Si O Si Si Si O Si Si O O O Si O O O O O O O O O Hf O O Hf O O O O Hf Hf O Hf Hf O O O O O O O Hf Hf Hf O O O Hf O O O O Hf O O O O O Hf Hf O O O O Hf O O O Hf Hf O O Hf Hf O O O Hf O Hf O O Hf Hf O Hf O Hf O O O Ac O O O Y O O Y Ac O Ac O Ac O O Ac Ac O O O", "tags": "11111101011001100110110011000111111010000000110010101101010001010100000021221212222211112112111112211221111222121222221121212211222221111121221111111111111111111111", "positions_angstrom": [[3.298, 6.677, 13.06], [5.651, 5.416, 13.159], [9.171, 9.849, 10.695], [1.122, 0.449, 10.192], [9.794, 4.913, 11.096], [10.308, 3.907, 13.54], [4.453, 9.65, 6.821], [5.788, 5.242, 21.176], [8.537, 1.467, 6.373], [8.632, 7.19, 10.672], [4.254, 5.633, 12.289], [7.376, 3.233, 5.06], [0.946, 4.693, 7.062], [3.865, 2.584, 12.206], [5.857, 0.142, 10.648], [6.876, 3.673, 8.983], [5.668, 2.308, 6.585], [5.08, 9.392, 11.307], [1.472, 2.047, 10.338], [7.638, 4.477, 6.101], [7.475, 4.798, 9.984], [6.993, 2.119, 9.445], [7.037, 1.801, 5.845], [3.736, 7.984, 8.88], [6.882, 2.318, 12.754], [10.277, 10.247, 9.59], [4.227, 7.091, 6.474], [0.634, 2.072, 6.653], [2.06, 8.692, 6.955], [5.499, 9.407, 12.892], [3.481, 4.183, 12.409], [4.404, 5.962, 10.704], [7.339, 0.804, 13.164], [0.308, 2.533, 11.386], [0.092, 8.272, 12.228], [10.15, 5.696, 7.085], [9.154, 8.458, 11.576], [1.544, 3.213, 7.391], [5.978, 0.838, 9.232], [6.539, 0.26, 5.468], [0.088, 8.867, 8.787], [5.784, 6.479, 8.45], [7.687, 3.846, 7.599], [4.573, 2.698, 7.71], [5.776, 4.493, 14.526], [4.892, 7.106, 9.653], [0.469, 8.68, 7.205], [9.09, 5.178, 5.96], [5.759, 8.108, 10.571], [5.279, 3.87, 8.625], [3.514, 9.418, 11.236], [10.352, 9.984, 6.429], [2.959, 2.141, 10.944], [6.962, 9.739, 13.512], [9.738, 0.863, 8.56], [9.77, 3.621, 12.061], [5.798, 6.813, 6.843], [8.844, 5.708, 10.053], [4.536, 1.378, 8.666], [9.944, 0.983, 6.959], [3.575, 8.362, 7.291], [1.034, 7.617, 14.972], [6.461, 5.6, 6.014], [6.494, 3.035, 14.171], [6.073, 9.755, 6.684], [5.497, 2.506, 11.897], [9.519, 5.755, 8.578], [6.605, 8.215, 6.532], [3.15, 3.108, 7.05], [6.627, 10.364, 8.1], [1.504, 2.949, 8.978], [10.481, 7.232, 6.688], [3.986, 1.212, 23.029], [2.002, 10.355, 15.344], [0.484, 7.933, 24.419], [0.481, 9.187, 22.836], [7.018, 9.408, 15.057], [5.732, 5.348, 23.318], [9.285, 9.893, 20.971], [0.486, 6.461, 23.031], [5.732, 3.973, 24.789], [7.48, 9.189, 22.836], [9.233, 5.35, 23.318], [3.985, 2.681, 24.42], [3.896, 0.217, 19.157], [2.094, 6.51, 18.884], [0.608, 3.904, 20.733], [-0.449, 7.718, 17.371], [7.483, 6.464, 23.028], [0.525, 5.026, 19.095], [2.189, -0.024, 21.22], [0.486, 3.935, 22.839], [5.776, -0.053, 21.225], [7.479, 4.653, 18.838], [1.1, 8.861, 16.487], [0.68, 9.026, 20.663], [2.14, 1.256, 19.426], [2.235, 1.534, 24.846], [2.233, 3.974, 24.797], [4.325, 4.222, 15.167], [7.737, 3.804, 16.968], [9.229, 1.535, 24.846], [2.235, 6.785, 24.846], [9.224, 4.665, 21.133], [2.457, 2.775, 20.706], [0.695, 3.661, 17.434], [9.476, 4.961, 17.064], [5.733, 9.225, 24.794], [7.484, 1.216, 23.02], [3.984, 6.463, 23.027], [7.956, 7.21, 20.092], [9.231, 0.099, 23.319], [3.974, 4.239, 20.723], [5.732, 6.782, 24.845], [9.233, 6.784, 24.844], [3.989, 9.188, 22.834], [3.98, 3.936, 22.838], [2.233, 0.099, 23.318], [7.506, 6.952, 17.538], [2.481, 2.384, 17.847], [0.482, 1.211, 23.036], [4.006, 9.342, 20.698], [3.985, 7.933, 24.418], [7.225, 9.926, 18.942], [2.234, 9.226, 24.787], [7.483, 2.683, 24.415], [7.371, 3.762, 20.688], [5.39, 2.921, 20.302], [7.483, 3.941, 22.833], [5.738, 1.532, 24.843], [7.482, 7.933, 24.42], [9.232, 3.976, 24.79], [5.736, 0.096, 23.318], [2.132, 5.237, 21.202], [2.558, 8.002, 20.388], [9.229, 6.418, 18.65], [7.361, 9.012, 20.675], [1.849, 5.255, 17.049], [0.483, 2.684, 24.423], [9.894, 10.052, 16.101], [2.234, 5.346, 23.323], [9.228, 9.226, 24.791], [7.892, 2.068, 19.931], [5.462, 8.099, 20.249], [-0.11, 1.424, 14.671], [6.377, 2.35, 17.269], [6.898, 5.059, 15.571], [8.252, 2.962, 12.147], [6.018, 6.441, 19.055], [3.45, 1.726, 13.484], [9.336, 2.474, 16.66], [5.929, 1.208, 19.157], [2.22, 8.929, 13.08], [8.068, 8.743, 12.789], [1.864, 5.236, 14.615], [0.21, 7.347, 19.808], [3.751, 1.859, 15.844], [0.89, 10.149, 18.938], [0.286, 2.439, 19.273], [8.472, 7.577, 15.526], [9.2, 0.568, 18.329], [1.395, 2.963, 15.605], [3.898, 5.533, 19.154], [2.464, 7.95, 17.631]]}, "run_times": ["melt and quench of 2 cells with the learned potential PET-MAD, 64 runs (164 atoms): 2,298 to 8,428 s each on 4 vCPUs (AMD EPYC, Intel Xeon).", "r²SCAN relaxation, 128 runs (164 atoms): 363 to 3,059 s each on 16 vCPUs (AMD EPYC, Intel Xeon).", "HSE06 single point, 4 runs (164 atoms): 1,008 to 1,417 s each on 16 vCPUs (AMD EPYC, Intel Xeon)."]}